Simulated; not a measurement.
{"formula": "RaPaO2N", "space_group": "P4/mmm", "property": "spin–orbit splittings at the band edges", "method": {"name": "r²SCAN with spin–orbit coupling", "program": "dft", "known_error": "In our tests on 11 semiconductors with no atom heavier than tellurium, r²SCAN's split-off energies were typically 5% under the measured ones (in Carrier and Wei, arXiv:cond-mat/0403409), while its gaps are usually too narrow, and its spin splittings have had only one test against measurement (Sakano et al., arXiv:1205.3005)."}, "notes": ["The bands, and so the gap, were made self-consistent with spin–orbit coupling, with no atom moved.", "The crystal has an inversion, which with time reversal keeps every level twofold, so no band's spins are split.", "The remaining notes are on the crystal's structure and ground state.", "Nearly all the compounds of Ra from which the hull is built are copies of like elements' compounds, so a missing competing phase is likelier than usual.", "Few compounds of Pa have been made, so a missing competing phase is likelier than usual.", "Where empty 5f levels set the gap, that in r²SCAN can be far narrower than a hybrid functional's, and we haven't tested it against measurement.", "With spin–orbit coupling a gap in r²SCAN is usually too narrow, so it needn't be nearer the real one than the gap without."], "values": {"r²SCAN_gap_without_the_coupling_eV": 2.08, "r²SCAN_gap_with_the_coupling_eV": 1.71, "valence_top_at": "Γ", "conduction_bottom_at": "A", "valence_spin_splitting_meV": 0, "valence_spin_splitting_coefficient_α_eV_Å": 0, "conduction_spin_splitting_meV": 0, "conduction_spin_splitting_coefficient_α_eV_Å": 0}, "structure": {"cell": {"a": 4.505, "c": 4.365}, "sites": [["Ra", "1a", 0, 0, 0], ["Pa", "1d", 0.5, 0.5, 0.5], ["O", "2e", 0, 0.5, 0.5], ["N", "1c", 0.5, 0.5, 0]], "relaxed_in": "r²SCAN", "starting_structure": "a guess, made by putting other elements into a known structure and scaling its cell"}, "ground_state": {"method": "r²SCAN", "program": "dft", "energy_above_hull_meV_per_atom": 0, "magnetic_order": "none"}, "notes_on_the_results": {"notes": ["Without the coupling, the valence edge at Γ has three levels within 1.04 eV. With it, the second pair of levels there lies 860 meV lower than the first, and the third 1.79 eV lower. The closest fit to one threefold level has a split-off energy of 1.14 eV. That doesn't count as a value, since levels so far apart may be unrelated, and fit by chance.", "Without the coupling, the conduction edge isn't a threefold level that lies clear of the other bands, so it gets no split-off energy."]}, "run_times": {"this_property": ["r²SCAN+SOC single point with band energies (5 atoms, 96 k-points, with a search for the band edges over many further k-points): 18 s on 16 vCPUs (Intel Xeon)."]}}